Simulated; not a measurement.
{"formula": "Cu2BeSiTe4", "space_group": "I-42m", "property": "effective masses", "method": {"name": "r²SCAN+rVV10 without spin–orbit coupling or phonons, as the bare bands' conductivity masses, averaged over each edge's carriers at 300 K", "program": "The DFT code and BoltzTraP2 26.3.1"}, "notes": ["A carrier's mass is the harmonic mean over directions.", "The distance to the next band is the least at one k-point, among the states within 0.1 eV of the edge.", "Spin–orbit coupling on its heavy atoms can change the masses markedly.", "Spin–orbit coupling splits a degenerate valence top, and can make the holes' density-of-states mass lighter.", "Coordinates of k are in the reciprocal axes of the conventional cell.", "The remaining notes are on the crystal's structure and ground state.", "The ground state's two gaps alone don't show whether spin–orbit coupling has inverted the bands.", "r²SCAN+rVV10 puts Cu's and Ag's filled d levels too high, so such a compound's gap is typically 0.6 to 1.1 eV too narrow, and can close.", "With spin–orbit coupling a gap in r²SCAN+rVV10 is usually too narrow, unless the bands are inverted, so it needn't be nearer the real one than the gap without."], "caution": "Some of these results are doubtful; see the notes after them.", "structure": {"cell": {"a": 5.785, "c": 11.838}, "sites": [["Cu", "4d", 0, 0.5, 0.25], ["Be", "2a", 0, 0, 0], ["Si", "2b", 0, 0, 0.5], ["Te", "8i", 0.244, 0.244, 0.1245]], "relaxed_in": "r²SCAN+rVV10", "starting_structure": "a calculated one, made by putting other elements into a structure from the Materials Project or the Crystallography Open Database and relaxing it with the learned potential PET-OMat"}, "values": {"electron_mass_mₑ": 0.28, "electron_masses_by_direction_mₑ": {"in the ab plane": 0.24, "along c": 0.43}, "electron_density_of_states_mass_mₑ": 0.44, "effective_density_of_conduction_states_at_300_K_per_cm3": 7.3e+18, "conduction_bottom_at": "zone-boundary point k = (0.5, 0.5, 0)", "distance_to_the_next_conduction_band_eV": 1.36, "hole_mass_mₑ": 0.35, "hole_masses_by_direction_mₑ": {"in the ab plane": 0.34, "along c": 0.39}, "hole_density_of_states_mass_mₑ": 0.86, "effective_density_of_valence_states_at_300_K_per_cm3": 2e+19, "valence_top_at": "Γ", "distance_to_the_next_valence_band_eV": 0.0}, "ground_state": {"method": "r²SCAN+rVV10", "program": "dft", "energy_above_hull_meV_per_atom": 31, "magnetic_order": "none"}, "notes_on_the_results": {"notes": ["Two bands meet at the valence top.", "The gap of these bands, 0.31 eV, is well under HSE06's with spin–orbit coupling, 0.60, so a light band's mass is probably too light."], "on_the_method": {"known_error": "These bands' gap is far from HSE06's, which our tests don't cover, and a light band's mass can then be off by a factor of two or more."}}, "run_times": {"this_property": ["r²SCAN+rVV10 single point with band energies (8 atoms, 147 k-points, bands at 30 k-points): 18 s on 4 vCPUs (AMD EPYC).", "r²SCAN+rVV10 single point with band energies, 5 runs (8 atoms, 147 k-points): from 15 s (bands at 254 k-points) to 25 s (bands at 252 k-points) on 16 vCPUs, summing to 93 s.", "BoltzTraP2, band interpolation and Boltzmann transport (8 atoms, 4 bands, 656 irreducible k-points): 17 s on 4 vCPUs (AMD EPYC).", "Together these used 27 vCPU-minutes."]}}